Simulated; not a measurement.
{"formula": "Zr3Co2Zn3", "space_group": "P-62m", "property": "a calculation that gave no result", "of": {"calculation": "the spins' linear response", "settings": {"transition": "Néel", "functional": "r2SCAN"}}, "method": {"name": "the spins' linear response, for the crystal as relaxed in r²SCAN", "program": "dft"}, "notes": ["The remaining notes are on the crystal's structure and ground state.", "r²SCAN puts the magnetic metals Cr, Fe and Co too low in energy beside many of their compounds, so one that has been made can seem unstable, most of all where that element is among its competing phases.", "r²SCAN can give a metal moments that are too large, or that the real one lacks, and can choose the wrong order."], "structure": {"cell": {"a": 6.856, "c": 3.269}, "sites": [["Zr", "3f", 0.4197, 0, 0], ["Co", "2d", "1/3", "2/3", 0.5], ["Zn", "3g", 0.7713, 0, 0.5]], "relaxed_in": "r²SCAN", "starting_structure": "a calculated one from the Alexandria database"}, "ground_state": {"method": "r²SCAN", "program": "dft", "energy_above_hull_meV_per_atom": 63, "magnetic_order": "antiferromagnetic"}, "notes_on_the_results": {"notes": ["The calculation in r²SCAN gave no ordering temperature. The response couldn't be completed, as happens where a moment dies on the finer mesh or the state is unstable, so there are no values."]}, "run_times": {"this_calculation": ["r²SCAN single point (8 atoms, 128 k-points, spin-polarised, light settings): 13 s on 4 vCPUs (AMD EPYC).", "r²SCAN single point with exchange couplings, stopped by an error (8 atoms, 960 k-points, spin-polarised): 2.1 min on 16 vCPUs (AMD EPYC).", "Together these used 34 vCPU-minutes."]}}